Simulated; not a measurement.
{"formula": "Na5ReO6", "space_group": "C2/m", "property": "band gap", "method": {"name": "HSE06, without phonons or spin–orbit coupling, but for the values that name the coupling", "program": "dft", "known_error": "In our tests on 25 oxides of early transition metals to which it gave 2 to 4 eV, HSE06 missed the measured gap, mostly an edge of absorption, by 0.4 eV on average, and was usually too wide."}, "notes": ["The change that spin–orbit coupling makes to the gap is from HSE06 made self-consistent with it.", "Coordinates of k are in the reciprocal axes of the conventional cell."], "structure": {"cell": {"a": 5.639, "b": 9.668, "c": 5.564, "beta": 110.62}, "sites": [["Na", "2a", 0, 0, 0], ["Na", "4g", 0, 0.3271, 0], ["Na", "4h", 0, 0.1662, 0.5], ["Re", "2d", 0, 0.5, 0.5], ["O", "4i", 0.2968, 0, 0.7045], ["O", "8j", 0.2088, 0.3613, 0.7136]], "relaxed_in": "r²SCAN", "starting_structure": "a calculated one from the Materials Project"}, "values": {"band_gap_eV": 3.74, "gap_type": "direct", "valence_top_at": "zone-boundary point k = (0.5, 0.5, −0.5)", "conduction_bottom_at": "zone-boundary point k = (0.5, 0.5, −0.5)", "least_direct_gap_eV": 3.74, "band_gap_with_spin_orbit_eV": 3.65, "least_direct_gap_with_spin_orbit_eV": 3.65}, "ground_state": {"method": "r²SCAN", "program": "dft", "energy_above_hull_meV_per_atom": 0, "band_gap_eV": 2.73, "band_gap_with_spin_orbit_eV": 2.64, "magnetic_order": "none"}, "run_times": {"this_property": ["HSE06 single point with band energies, 2 runs (12 atoms): 6 s (3×3×3 k-mesh, bands at 2 k-points) and 20 s (4×4×4 k-mesh, bands at 1 k-point) on 16 vCPUs (AMD EPYC).", "HSE06+SOC single point with band energies (12 atoms, 3×3×3 k-mesh, bands at 2 k-points): 44 s on 16 vCPUs (AMD EPYC).", "Together these used 19 vCPU-minutes."]}}